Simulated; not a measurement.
{"formula": "Sn2Sb2Te4S", "space_group": "P-3m1", "property": "phonon spectrum", "method": {"name": "harmonic phonons by finite displacements in r²SCAN+rVV10", "program": "Our DFT code for the forces and phonopy 4.13 for the interpolation, with our own scripts for the force constants and sums", "known_error": "In our tests of r²SCAN, 11 of 136 crystals with a measured structure had an imaginary mode, and in 7 crystals whose lowest mode was at 20i to 73i cm⁻¹, VASP's lay within 9 cm⁻¹ of it."}, "notes": ["The force constants are from frozen waves at 4 distinct wavevectors, on a superlattice that is at least 8 Å across. The softest waves were calculated again with more k-points.", "The band gap in r²SCAN+rVV10 is too small for Born charges, so the LO–TO splitting is left out near Γ, and the top of each band of modes may be too low. So may the highest frequency, and any gap between the bands may be too wide or not be real.", "The zone's boundary is listed only where a wave doubles the cell.", "The dispersion's lines are in the reciprocal axes of the conventional cell, and run from Γ up to the wave that doubles the primitive cell. A point with * is interpolated, which is least sure for the lowest branches, and can make a real mode imaginary. On a superlattice under 10 Å across, a low mode with * can be off by half or more, as one was in our test of HfVGe. Without the LO–TO splitting, its longitudinal modes may be too low at ζ = 0, and any interpolated point is less sure.", "A negative frequency is an imaginary one.", "The values leave out spin–orbit coupling.", "The remaining notes are on the crystal's structure and ground state.", "Without spin–orbit coupling, a narrow gap in r²SCAN+rVV10 of a compound of Sb, Te, Hg or Tl can be too wide as well as too narrow.", "With spin–orbit coupling a gap in r²SCAN+rVV10 is usually too narrow, so it needn't be nearer the real one than the gap without."], "caution": "Some of these results are doubtful; see the notes after them.", "structure": {"cell": {"a": 4.288, "c": 17.281}, "sites": [["Sn", "2d", "1/3", "2/3", 0.0904], ["Sb", "2c", 0, 0, 0.3161], ["Te", "2d", "1/3", "2/3", 0.4135], ["Te", "2d", "1/3", "2/3", 0.7998], ["S", "1a", 0, 0, 0]], "relaxed_in": "r²SCAN+rVV10", "starting_structure": "a calculated one, made by putting other elements into a structure from the Materials Project or the Crystallography Open Database and relaxing it with the learned potential PET-OMat"}, "values": {"has_imaginary_modes": true, "most_imaginary_frequency_cm-1": -29, "most_imaginary_at": "M", "highest_frequency_cm-1": 201, "optical_frequencies_at_gamma_cm-1": [-12, -12, 25, 25, 41, 52, 52, 61, 61, 75, 92, 92, 96, 105, 106, 106, 110, 110, 141, 147, 147, 152, 171, 195], "frequencies_at_zone_boundary_cm-1": {"M": [-29, 22, 41, 45, 48, 60, 63, 65, 69, 70, 73, 74, 78, 81, 88, 96, 96, 100, 103, 105, 112, 126, 131, 135, 141, 149, 160], "L": [-29, 22, 43, 44, 46, 57, 65, 68, 68, 70, 71, 74, 78, 88, 89, 91, 93, 98, 105, 107, 111, 128, 131, 135, 141, 150, 160], "A": [8, 8, 19, 22, 22, 33, 39, 39, 56, 56, 61, 61, 78, 84, 84, 95, 108, 108, 109, 109, 125, 141, 147, 147, 166, 170, 201]}, "dispersion_cm-1": {"(ζ, 0, 0)": {"ζ = 0": [-12, -12, 0, 0, 0, 25, 25, 41, 52, 52, 61, 61, 75, 92, 92, 96, 105, 106, 106, 110, 110, 141, 147, 147, 152, 171, 195], "ζ = 1/4*": [33, 36, 42, 46, 50, 52, 55, 58, 68, 72, 81, 82, 88, 91, 93, 94, 99, 101, 102, 112, 116, 119, 127, 133, 144, 149, 165], "ζ = 1/2": [-29, 22, 41, 45, 48, 60, 63, 65, 69, 70, 73, 74, 78, 81, 88, 96, 96, 100, 103, 105, 112, 126, 131, 135, 141, 149, 160]}, "(ζ, ζ, 0)": {"ζ = 0": [-12, -12, 0, 0, 0, 25, 25, 41, 52, 52, 61, 61, 75, 92, 92, 96, 105, 106, 106, 110, 110, 141, 147, 147, 152, 171, 195], "ζ = 1/3*": [43, 50, 50, 51, 63, 63, 63, 64, 64, 87, 87, 93, 93, 97, 97, 98, 98, 101, 102, 107, 109, 109, 122, 122, 130, 130, 135], "ζ = 1/2": [-29, 22, 41, 45, 48, 60, 63, 65, 69, 70, 73, 74, 78, 81, 88, 96, 96, 100, 103, 105, 112, 126, 131, 135, 141, 149, 160]}, "(0, 0, ζ)": {"ζ = 0": [-12, -12, 0, 0, 0, 25, 25, 41, 52, 52, 61, 61, 75, 92, 92, 96, 105, 106, 106, 110, 110, 141, 147, 147, 152, 171, 195], "ζ = 1/4*": [4, 4, 13, 22, 22, 27, 27, 37, 53, 53, 61, 61, 77, 88, 88, 95, 107, 107, 110, 110, 117, 140, 147, 147, 158, 171, 199], "ζ = 1/2": [8, 8, 19, 22, 22, 33, 39, 39, 56, 56, 61, 61, 78, 84, 84, 95, 108, 108, 109, 109, 125, 141, 147, 147, 166, 170, 201]}}, "density_of_states": {"bin_width_cm-1": 20, "percent_of_modes": [1, 6, 17, 17, 22, 16, 12, 7, 1, 0, 0], "percent_imaginary": 0.4}, "mean_frequency_cm-1": null, "zero_point_energy_meV_per_atom": null, "vibrational_entropy_J_per_K_mol_atoms": null, "isochoric_heat_capacity_J_per_K_mol_atoms": null}, "ground_state": {"method": "r²SCAN+rVV10", "program": "our DFT code", "energy_above_hull_meV_per_atom": 29, "magnetic_order": "none"}, "notes_on_the_results": {"notes": ["With so small a gap the electrons are smeared by 0.15 eV, as a metal's are, which can put some of them across it.", "There are imaginary modes at 3 of the 4 wavevectors that were calculated. The lowest calculated mode is 29i cm⁻¹ at M. It has 36% of its kinetic energy on Sn, 30% on S and 29% on Sb. S moves furthest. So the crystal would distort at 0 K, unless zero-point motion prevents it. Heat can make such a structure stable, which harmonic phonons can't show.", "The sums over the modes don't count as values, since they need every mode to be real. With every imaginary mode, which is 0.4% of all, taken as a real one of the same size, the sums over the zone give a mean frequency of 89 cm⁻¹, a zero-point energy of 16.5 meV per atom, and at 298 K an entropy of 48.6 and a heat capacity of 24.5 J/(K·mol of atoms)."]}, "run_times": {"this_property": ["Our DFT code, r²SCAN+rVV10 single point (9 atoms, 288 k-points): 15 s on 4 vCPUs (AMD EPYC).", "Our DFT code, r²SCAN+rVV10 single point, 71 runs: from 13 s (9 atoms, 768 k-points) to 2.1 min (18 atoms, 384 k-points) on 16 vCPUs, summing to 74 min.", "phonopy, phonon spectrum and thermal properties from given force constants (9 atoms): 2 s on 4 vCPUs (AMD EPYC).", "phonopy, phonon density of states from given force constants (9 atoms): 2 s on 4 vCPUs (AMD EPYC).", "phonopy, phonon dispersion from given force constants (9 atoms): 2 s on 4 vCPUs (AMD EPYC).", "Together these used 20 vCPU-hours."]}}